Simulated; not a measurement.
{"formula": "GdAlO3", "space_group": "Pnma", "property": "the electronic and static permittivities, Born charges and optical vibrations at Γ", "method": {"name": "the dielectric response, starting from the crystal as relaxed in r²SCAN+rVV10", "program": "our DFT code", "run_in": "r²SCAN+rVV10, with HSE06's ε∞", "as_run": ["Our DFT code calculated the vibrations at Γ and the Born charges in r²SCAN+rVV10, from the forces and the Berry phases with atoms moved, for the relaxed crystal, in its magnetic order. Perturbation theory here doesn't take that functional with spin, so the electronic permittivity is HSE06's, on the same structure. In our tests HSE06's electronic permittivity was 5% below the measured one in MnO, and 7 to 25% below PBEsol+U's in four oxides."], "by_quantity": ["birefringence: HSE06, on the structure from r²SCAN+rVV10, of the electrons alone, at long wavelengths; in size", "electronic permittivity: HSE06, on the structure from r²SCAN+rVV10", "refractive index: HSE06, on the structure from r²SCAN+rVV10, of the electrons alone, at long wavelengths"], "in_general": "Perturbation theory gives the electronic permittivity and, except in most magnets, the Born charges. Where it can't take the ground state's functional, another stands in. Harmonic vibrations give the ions' part. Against measurements, r²SCAN's electronic permittivity was typically 5% off (HSE06's 2%), at worst 31% high or 66% low, and the top frequency 3%. Across 120 crystals, r²SCAN's static permittivity was typically 4% off below 20, and 21% above. Our DFT code gives the electrons' response and force constants. A repeat uses VASP. Our own scripts take slopes where runs give only forces or Berry phases, impose symmetry and sum rules, find the modes, and apply Gonze and Lee's formulas."}, "notes": ["Our DFT code calculated the vibrations at Γ and the Born charges in r²SCAN+rVV10, from the forces and the Berry phases with atoms moved, for the relaxed crystal, in its magnetic order. Perturbation theory here doesn't take that functional with spin, so the electronic permittivity is HSE06's, on the same structure. In our tests HSE06's electronic permittivity was 5% below the measured one in MnO, and 7 to 25% below PBEsol+U's in four oxides."], "values": {"electronic_permittivity": "3.93 (in HSE06, on the structure from r²SCAN+rVV10)", "static_permittivity": 18.7, "refractive_index": "1.982 (in HSE06, on the structure from r²SCAN+rVV10)", "birefringence": "0.028 (in HSE06, on the structure from r²SCAN+rVV10)", "lowest_optical_vibration_at_Γ_in_cm⁻¹": "96 (in r²SCAN+rVV10)", "highest_vibration_at_Γ_without_the_longitudinal_shift_in_cm⁻¹": "756 (in r²SCAN+rVV10)", "highest_vibration_at_Γ_with_the_longitudinal_shift_in_cm⁻¹": 764}, "structure": {"cell": {"a": 5.287, "b": 7.425, "c": 5.237}, "sites": [["Gd", "4c", 0.0381, 0.25, 0.4914], ["Al", "4a", 0, 0, 0], ["O", "4c", 0.4859, 0.25, 0.5734], ["O", "8d", 0.2154, 0.539, 0.7159]], "relaxed_in": "r²SCAN+rVV10", "starting_structure": "a measured one from the Crystallography Open Database"}, "notes_on_the_results": {"notes": ["Electronic permittivity ε∞, with the ions held: 3.93 along a, 3.87 along b and 3.99 along c, with a mean of 3.93. Well below the gap and above the vibrations, the mean gives a refractive index of 1.982, and the birefringence is 0.028.", "Born charges in e, as means over directions: Gd +4.09, Al +2.97, O1 −2.36 (principal values −2.61, −2.34 and −2.12), O2 −2.35.", "Static permittivity, with the ions free and the cell held: 19.4 along a, 17.8 along b and 18.8 along c, with a mean of 18.7. Of the 14.7 that the ions add to the mean, 3.26 comes from the vibration at 203 cm⁻¹ (kinetic energy 49% O, 34% Gd and 17% Al), 3.16 from that at 210 cm⁻¹ (51% O, 31% Gd and 18% Al) and 3.09 from that at 204 cm⁻¹ (53% O, 30% Gd and 17% Al). The lowest vibration that adds 0.1 or more is at 132 cm⁻¹ (90% Gd), and adds 0.32. The polar vibrations' mean frequency, weighted by what each adds and taken over inverse squares, is 234 cm⁻¹.", "Optical vibrations at Γ, without the longitudinal shift, run from 96 to 756 cm⁻¹, and number 57. The lowest one's kinetic energy is 94% Gd, and the highest one's 100% O. With the field that a long polar wave brings, the highest frequency in any direction is 764 cm⁻¹, and that vibration's kinetic energy is 65% O and 32% Al.", "For comparison, the crystal was relaxed again and calculated wholly in PBEsol, without dispersion forces. Its volume there is 0.3% larger. That gives a mean electronic permittivity of 4.57 and a static one of 19.9, with the lowest vibration at 95 cm⁻¹."]}, "run_times": {"this_calculation": ["Our DFT code, r²SCAN+rVV10 finite-difference Γ-point phonons with their ground state (20 atoms, 54 k-points, spin-polarised): 15 min on 16 vCPUs (AMD EPYC).", "Our DFT code, r²SCAN+rVV10 single point with Berry-phase polarisation, 18 runs (20 atoms, 75 k-points, spin-polarised): 46 s to 2.5 min each on 16 vCPUs, summing to 20 min.", "Our DFT code, HSE06 single point (20 atoms, 18 k-points, spin-polarised): 1.9 min on 16 vCPUs (AMD EPYC).", "Our DFT code, HSE06 DFPT permittivity and Born charges with their ground state (20 atoms, 18 k-points, spin-polarised): 4.9 min on 16 vCPUs (AMD EPYC).", "Our DFT code, PBEsol single point, 2 runs (20 atoms, spin-polarised): 42 s (54 k-points) and 1.8 min (200 k-points) on 4 vCPUs (Intel Xeon).", "Our DFT code, PBEsol relaxation (20 atoms, 54 k-points, spin-polarised, 6 steps): 29 s on 16 vCPUs (AMD EPYC).", "Our DFT code, PBEsol single point with band energies, 2 runs (20 atoms, 200 k-points, spin-polarised): 21 s (bands at 13 k-points) and 29 s (bands at 81 k-points) on 16 vCPUs (AMD EPYC).", "Our DFT code, PBEsol DFPT Γ-point phonons, permittivity and Born charges with their ground state (20 atoms, 54 k-points, 96-point k-mesh for the field's response in a reduced basis, spin-polarised): 3.9 min on 16 vCPUs (AMD EPYC).", "Together these used 13 vCPU-hours."]}}